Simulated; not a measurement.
{"formula": "BaSbAsO6", "space_group": "P312", "property": "large polarons", "method": {"name": "r²SCAN, by Fröhlich's model and Feynman's solution of it, from the band masses, the Born charges and the vibrations at Γ", "program": "dft", "known_error": "In our tests on six simple semiconductors and halides, the electrons' coupling lay within 20% of the value that follows from measurements in five (listed by Devreese, arXiv:cond-mat/0004497) and was half of it in CuCl (whose measured phonon we took from memory), and holes, edges of d or f bands and compounds of Pb, Bi or Po weren't tested."}, "notes": ["Spin–orbit coupling is left out. Where an edge is made of the levels of Sb or As, other than s levels, it can change that carrier's mass severalfold, and the other values change with the mass.", "Masses are in electron masses, at the polar phonons' energy from each band edge, and α is the Fröhlich coupling. The model leaves out short-range forces, which can trap a carrier whatever its α.", "Here k is in the reciprocal vectors of the cell that is given.", "The remaining notes are on the crystal's structure and ground state.", "The gap in r²SCAN is typically 20 to 30% too narrow, by our tests."], "caution": "Some of these results are doubtful; see the notes after them.", "structure": {"cell": {"a": 5.118, "c": 5.831}, "sites": [["Ba", "1a", 0, 0, 0], ["Sb", "1d", "1/3", "2/3", 0.5], ["As", "1f", "2/3", "1/3", 0.5], ["O", "6l", 0.3955, 0.0203, 0.3153]], "relaxed_in": "r²SCAN", "starting_structure": "a calculated one from the Alexandria database"}, "values": {"electron_frohlich_coupling": 2.34, "electron_polaron_binding_meV": 128, "electron_polaron_mass_m_e": 0.72, "hole_frohlich_coupling": null, "hole_polaron_binding_meV": null, "hole_polaron_mass_m_e": null, "mean_longitudinal_polar_phonon_meV": 53}, "ground_state": {"method": "r²SCAN", "program": "dft", "energy_above_hull_meV_per_atom": 17, "magnetic_order": "none"}, "notes_on_the_results": {"notes": ["ε∞ is 3.29 and ε₀ is 9.95, and 1/ε∞ − 1/ε₀, as a mean over directions, is 0.204. The longitudinal polar modes that screen most lie between 17 and 89 meV. One mean stands for them only roughly.", "Electrons, at Γ: the conductivity mass is 0.45, and α uses ⟨√m⟩² = 0.46. Summed over the polar modes, α is 2.34, and with a mean phonon of 53 meV the length √(ħ/2mω) is 12.6 Å. The polaron is bound by 128 meV, and its mass is 0.72.", "Holes, at a point near k = (0.34, −0.16, 0.09): the conductivity mass is 3.6, and α uses ⟨√m⟩² = 4.3. Summed over the polar modes, α is 7.17, and with a mean phonon of 53 meV the length √(ħ/2mω) is 4.1 Å. The polaron is bound by 444 meV, and its mass is 140. With the band's anisotropy, the coupling is taken to add to the polaron's mass as α = 8.35 would in a round band. By direction and band, the masses run from about 1.7 to 9.9 or more, so one mass stands for them only roughly. The polaron's binding and mass are unsure, since so strongly coupled a carrier may well trap itself and hop, which a large polaron's model doesn't describe. None of these numbers for the holes counts as a value, since in r²SCAN another valley at a point near k = (0.2, 0.2, 0.24), or a flat stretch of the band, lies within 0.05 eV of their edge, and the model leaves that out."]}, "run_times": {"this_property": ["r²SCAN DFPT Γ-point phonons, permittivity and Born charges with their ground state (9 atoms, 81 k-points, further k-points of its own for the field's response): 22 s on 16 vCPUs (AMD EPYC).", "r²SCAN single point with band energies, 3 runs (9 atoms, 81 k-points): from 7 s (bands at 12 k-points) to 14 s (bands at 56 k-points) on 4 vCPUs (AMD EPYC), summing to 29 s.", "r²SCAN single point with band energies (9 atoms, 81 k-points, bands at 393 k-points): 11 s on 16 vCPUs (AMD EPYC).", "Together these used 11 vCPU-minutes."]}}